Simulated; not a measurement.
{"formula": "SiP2", "space_group": "Pa-3", "property": "Seebeck coefficient against doping and temperature", "of": {"carriers": "electrons"}, "method": {"name": "Boltzmann equation at a constant relaxation time, on HSE06's bands with spin–orbit coupling, as our own script fitted them to its levels and r²SCAN's", "program": "The DFT code and BoltzTraP2 26.3.1", "known_error": "In our tests on five undoped semimetals at 300 K, it had the wrong sign in two, and missed the measured coefficients by 8 to 79 μV/K, while it gave another, Fe₂VAl, a false gap of about 1 eV. In later tests with the DFT code on ScAs and WSi₂, whose bands overlap by over 1 eV, it had the right signs, and missed their small coefficients by up to 7 μV/K. Our only test on a doped crystal whose bands overlap by over 0.1 eV in r²SCAN was Cu₃SbSe₄, which is really a semiconductor, and there it missed measured coefficients by up to 370 μV/K."}, "notes": ["BoltzTraP2 interpolated the bands from 583 k-points that symmetry leaves distinct, and misses further points near the edges by about 2 meV.", "Each mass is that of one parabolic band with as many electrons and the same conductivity or Seebeck coefficient. Those are of the electrons alone, and count the undoped crystal's own among them.", "While one sign of carrier conducts, the coefficient depends on how the relaxation time changes with energy, and not on its length. The second set of values has scattering in proportion to the density of states, which in doped crystals missed measurements by more, nearly always falling short, and sometimes had the wrong sign. Among undoped semimetals it had the measured sign in CoSi, NbP, NbAs, TaAs and ScAs, but on r²SCAN's bands not in Fe₂VAl.", "Doping only moves the Fermi level in the static crystal's bands, which is crude at 10²¹ per cm³. Phonon drag and polarons are left out, and whether the crystal can be so doped or so heated isn't calculated.", "The remaining notes are on the crystal's structure and ground state.", "A real form can lie above another if it is made at high pressure or temperature. DFT can also misrank two forms, as r²SCAN puts rutile above anatase, and hcp Co above bcc."], "caution": "Some of these results are doubtful; see the notes after them.", "values": {"net_doping_per_cm3": [1e+18, 1e+19, 1e+20, 1e+21], "seebeck_coefficient_microvolt_per_K": {"300 K": [16, 15, 15, -18], "600 K": [21, 21, 18, -30], "900 K": [20, 19, 15, -37]}, "seebeck_coefficient_with_scattering_by_density_of_states_microvolt_per_K": {"300 K": [4, 4, -2, -12], "600 K": [-17, -18, -26, -29], "900 K": [-30, -31, -37, -39]}, "conductivity_over_relaxation_time_1e18_per_ohm_m_s": {"300 K": [98, 98, 95, 110], "600 K": [100, 100, 99, 120], "900 K": [110, 110, 110, 120]}, "undoped_seebeck_coefficient_microvolt_per_K": {"300 K": 16, "600 K": 21, "900 K": 20}, "undoped_seebeck_coefficient_with_scattering_by_density_of_states_microvolt_per_K": {"300 K": 4, "600 K": -17, "900 K": -30}, "undoped_conductivity_over_relaxation_time_1e18_per_ohm_m_s": {"300 K": 98, "600 K": 100, "900 K": 110}, "undoped_carriers_of_each_sign_per_cm3": {"300 K": 4.2e+20, "600 K": 4.4e+20, "900 K": 4.8e+20}, "fermi_level_above_the_conduction_band_bottom_eV": {"300 K": [0.32, 0.32, 0.33, 0.55], "600 K": [0.32, 0.32, 0.34, 0.55], "900 K": [0.33, 0.33, 0.35, 0.55]}, "conductivity_mass_in_electron_masses": {"300 K": [0.23, 0.23, 0.23, 0.25], "600 K": [0.24, 0.24, 0.24, 0.25], "900 K": [0.24, 0.24, 0.24, 0.25]}, "seebeck_mass_in_electron_masses": {"300 K": [0.64, 0.64, 0.64, 0.63], "600 K": [0.64, 0.64, 0.64, 0.63], "900 K": [0.64, 0.64, 0.64, 0.64]}, "highest_power_factor_over_relaxation_time_1e10_W_per_m_K2_s": {"300 K": 3.8, "600 K": 11, "900 K": 16}, "doping_at_that_power_factor_per_cm3": {"300 K": 1e+21, "600 K": 1e+21, "900 K": 1e+21}, "seebeck_coefficient_at_that_power_factor_microvolt_per_K": {"300 K": -18, "600 K": -30, "900 K": -37}, "overlap_of_these_bands_eV": 0.45}, "structure": {"cell": {"a": 5.725}, "sites": [["Si", "4a", 0, 0, 0], ["P", "8c", 0.3914, 0.3914, 0.3914]], "relaxed_in": "r²SCAN", "starting_structure": "a measured one from the Crystallography Open Database"}, "ground_state": {"method": "r²SCAN", "program": "dft", "energy_above_hull_meV_per_atom": 14, "magnetic_order": "none"}, "notes_on_the_results": {"notes": ["The bands are r²SCAN's, corrected by a fit to HSE06's own levels at 40 k-points. Near the edges the fit misses a point that is left out of it by about 1 meV, on average.", "The bands have an overlap of 0.45 eV, against an overlap of 0.63 eV in r²SCAN with spin–orbit coupling. A narrow gap or an overlap can change much with the method, and these results with it.", "Within 0.3 eV of their bottom, the conduction bands have minima at R (one valley, shared by 4 bands). Valleys with a barrier of under 15 meV between them count as one.", "If the real crystal has a gap, even HSE06 may leave it too narrow or closed, since the structure was relaxed without one, which can move the bonds that set it.", "The undoped crystal's own electrons and holes change the coefficient by 10 μV/K or more up to 10²⁰ per cm³ at 300 K, up to 10²⁰ at 600 K and up to 10²¹ at 900 K, and the second set's often at heavier doping and lower temperature too. Those values, of which some even have their sign reversed, hang on the overlap, and on giving electrons and holes the same relaxation time.", "The undoped values hang on the overlap, and the coefficient above all on the assumption that electrons and holes have the same relaxation time. At 600 and 900 K the two sets disagree even in its sign, so the bands alone don't settle it.", "The highest power factor is sought among the dopings of 10¹⁷ to 10²¹ per cm³ that give the coefficient the carriers' own sign, and leave the Fermi level within 0.5 eV of the overlap. At 300, 600 and 900 K it is still rising at one of those limits. At 300, 600 and 900 K its coefficient is under 100 μV/K in size, so the carriers' own conduction of heat would leave a poor thermoelectric.", "The remaining notes are on the crystal's structure and ground state.", "The crystal lies 14 meV per atom above another structure of this formula, one from the Materials Project in space group Pbam, whose strongest bonds, judged by their lengths, form layers."]}, "run_times": {"this_property": ["r²SCAN+SOC single point with band energies, 9 runs (12 atoms, 250 k-points): from 8 s (bands at 10 k-points) to 26 s (bands at 129 k-points) on 16 vCPUs (AMD EPYC), summing to 2.6 min.", "Gaussian-process model of a hybrid's correction to the bands, 3 runs: 2 to 3 s each on 4 vCPUs (AMD EPYC), summing to 8 s.", "HSE06+SOC single point with band energies, 2 runs (12 atoms, 54 k-points, light settings): 5.7 min (bands at 14 k-points) and 8.5 min (bands at 18 k-points) on 16 vCPUs (AMD EPYC).", "BoltzTraP2, band interpolation and Boltzmann transport (12 atoms, 9 bands, 583 irreducible k-points): 19 s on 4 vCPUs (AMD EPYC).", "BoltzTraP2, band interpolation and search for valleys (12 atoms, 9 bands, 583 irreducible k-points): 18 s on 4 vCPUs (AMD EPYC).", "Together these used 4.6 vCPU-hours."]}}